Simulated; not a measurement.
{"material": "amorphous Nb₀.₆Sc₀.₄O₂.₁ on GaN", "family": "amorphous insulators on GaN and silicon carbide", "design": {"channel": "GaN", "host": "Nb", "guest": "Sc", "share": 0.4, "nitrogen": 0}, "what": "one cell of amorphous Nb₀.₆Sc₀.₄O₂.₁", "formula": "Nb19Sc13O67", "method": "Quenched from the melt with the learned potential PET-MAD, which also gave the vibrations, and relaxed with its cell in r²SCAN (our DFT code). The gap with vibrations is from one snapshot, so its difference from the gap at rest is noisy. A gap is at Γ. It passes over one filled level for every 20 anions, and up to as many empty ones that are spread over fewer than ten atoms. The number of empty levels that are passed over is 0 in r²SCAN, 0 in HSE06, and in dielectric-dependent PBE0 0 at rest and 3 in the snapshot. So those four gaps may not all end on the same level. With no empty level passed over in each, and the same filled ones, the gaps would be 3.57, 4.62, 5.41 and 5.10 eV. Our DFT code is version 0.2.0, and VASP is version 6.6.1, in our patched build r10. PET-MAD gives forces in two ways, as the gradient of its energy and by a quicker direct prediction, which needn't agree with it. This cell was quenched with the gradient, and the glasses in the method's own check against measurements with the direct forces. The optical permittivity is from r²SCAN in VASP.", "check_against_measurements": {"summary": "Barriers for holes were compared with 18 photoemission values from three groups, mostly of simple oxides on GaN. A change of insulator within one group's values was 0.63 eV off, against 1.03 eV for predicting no change, but among the metal oxides alone it was hardly better than predicting no change. Barriers for electrons failed the same check (1.6 eV off, no better than no change), and oxynitrides, the interface's own dipole and the other properties are unchecked.", "properties": {"barrier for holes": {"bar": "missed, with an error in a change of 0.63 eV, where 0.5 was allowed and predicting no change gives 1.03", "least_change_taken_as_resolved": "0.65 eV"}}, "failed": {"barrier for electrons": "an error in a change of 1.63 eV, against a bar of 0.50 and 1.60 for predicting no change"}}, "known_limit": "Against 12 measured cases on GaN and SiC, ten of this method's conduction edges were within about 0.8 eV, as often high as low. MgO's was about 3 eV too low, and that of an oxide of Al and Ti 1.5 eV too high. So a change in the barrier for electrons between insulators was no better than predicting none.", "caveats": ["By our own rule, a cell is partly crystallised if its cations' strongest Bragg peak is over half a perfect crystal's. Glassy ones have 0.15 to 0.4 of it, and some lie between.", "The hybrid's gaps of these glasses can miss those of real films by about 2 eV either way. Silica's is 9.9 eV against a measured 8.9 (Afanas'ev and Stesmans, 2000), and MgO's barriers on GaN are 2.3 eV for holes and 0.1 for electrons, against a measured 1.2 and 2.8 (Supardan and colleagues, 2019)."], "quench_ps": 13.8, "partly_crystallised": false, "density_g_cm3": 3.888, "optical_permittivity_zz": 3.968, "gap_ev": {"r2scan": 3.574, "hse06": 4.621, "dielectric_dependent_pbe0": 5.406, "dielectric_dependent_pbe0_with_vibrations": null}, "cations": {"Nb": {"anions_around": 5.684, "median_bond_angstrom": 1.967}, "Sc": {"anions_around": 5.462, "median_bond_angstrom": 2.096}}, "largest_force_left_ev_angstrom": 0.038, "structure_from_learned_potential": {"lattice_angstrom": [[11.308, 0.0, 0.0], [0.0, 11.308, 0.0], [0.0, 0.0, 11.308]], "sites_fractional": [["O", 0.7885, 0.7767, 0.0086], ["Nb", 0.4775, 0.2868, 0.1813], ["Nb", 0.9798, 0.7192, 0.3551], ["Nb", 0.7774, 0.685, 0.1395], ["O", 0.1007, 0.1582, 0.2292], ["O", 0.9765, 0.6567, 0.1795], ["O", 0.9259, 0.9819, 0.868], ["Nb", 0.3628, 0.629, 0.807], ["Nb", 0.4223, 0.0147, 0.6341], ["O", 0.1079, 0.8097, 0.3763], ["O", 0.4629, 0.6022, 0.6839], ["O", 0.89, 0.18, 0.7376], ["Nb", 0.2872, 0.3277, 0.9343], ["Sc", 0.0571, 0.7616, 0.7823], ["O", 0.178, 0.5251, 0.1438], ["O", 0.2539, 0.0239, 0.3963], ["O", 0.8355, 0.9547, 0.6457], ["O", 0.0908, 0.8885, 0.6745], ["Sc", 0.0733, 0.4939, 0.7559], ["O", 0.5317, 0.2173, 0.0333], ["Sc", 0.1738, 0.9166, 0.5117], ["Nb", 0.7286, 0.86, 0.5461], ["O", 0.9707, 0.632, 0.7047], ["O", 0.6773, 0.089, 0.896], ["O", 0.1799, 0.344, 0.8086], ["O", 0.7796, 0.5522, 0.4164], ["O", 0.23, 0.2984, 0.4899], ["O", 0.4551, 0.421, 0.2853], ["O", 0.9772, 0.3996, 0.593], ["Nb", 0.9689, 0.2733, 0.2263], ["O", 0.7842, 0.9856, 0.109], ["O", 0.0653, 0.0682, 0.5282], ["Sc", 0.9882, 0.0331, 0.6834], ["O", 0.644, 0.8231, 0.3962], ["O", 0.7813, 0.295, 0.0003], ["O", 0.8504, 0.1706, 0.212], ["O", 0.7399, 0.4607, 0.6477], ["Nb", 0.7164, 0.937, 0.2707], ["O", 0.1996, 0.6574, 0.774], ["O", 0.3861, 0.1834, 0.2587], ["O", 0.6262, 0.3771, 0.4452], ["O", 0.3364, 0.8873, 0.5842], ["Sc", 0.3031, 0.3101, 0.6553], ["O", 0.9102, 0.4043, 0.816], ["O", 0.3519, 0.4889, 0.8923], ["O", 0.8902, 0.7667, 0.4856], ["Nb", 0.1759, 0.0514, 0.091], ["O", 0.3, 0.974, 0.1557], ["O", 0.4848, 0.9935, 0.0106], ["Nb", 0.706, 0.4474, 0.3159], ["O", 0.8439, 0.7946, 0.257], ["O", 0.8147, 0.546, 0.0383], ["Sc", 0.7231, 0.0811, 0.7185], ["O", 0.7863, 0.982, 0.4094], ["O", 0.2266, 0.7385, 0.0334], ["O", 0.7097, 0.7074, 0.6072], ["O", 0.4073, 0.6464, 0.1932], ["O", 0.4848, 0.0869, 0.4819], ["O", 0.2418, 0.5125, 0.3698], ["Nb", 0.1306, 0.4397, 0.4701], ["O", 0.4227, 0.8373, 0.3321], ["O", 0.6359, 0.7898, 0.1809], ["O", 0.203, 0.9811, 0.9461], ["O", 0.4175, 0.983, 0.8053], ["O", 0.3574, 0.387, 0.0941], ["Nb", 0.8885, 0.4108, 0.9826], ["Sc", 0.5691, 0.5146, 0.5718], ["Sc", 0.5637, 0.2363, 0.5436], ["Sc", 0.7041, 0.1574, 0.094], ["O", 0.4626, 0.3662, 0.6099], ["Nb", 0.5262, 0.7197, 0.3062], ["O", 0.037, 0.3186, 0.3793], ["O", 0.3082, 0.1323, 0.6442], ["Nb", 0.511, 0.103, 0.8934], ["O", 0.009, 0.3392, 0.0759], ["Nb", 0.3262, 0.5118, 0.2222], ["O", 0.0173, 0.5748, 0.4338], ["Nb", 0.0981, 0.6464, 0.0529], ["O", 0.6098, 0.9408, 0.6265], ["O", 0.7357, 0.2228, 0.5932], ["Nb", 0.9088, 0.9107, 0.0075], ["O", 0.0551, 0.5361, 0.9353], ["O", 0.1948, 0.4754, 0.618], ["O", 0.4265, 0.7466, 0.8944], ["O", 0.523, 0.6132, 0.4285], ["O", 0.5515, 0.1427, 0.7108], ["O", 0.0281, 0.9643, 0.1099], ["Sc", 0.3504, 0.8834, 0.9785], ["O", 0.655, 0.5754, 0.2133], ["O", 0.0075, 0.7741, 0.957], ["O", 0.6419, 0.293, 0.2185], ["Sc", 0.4125, 0.0165, 0.3228], ["Sc", 0.1513, 0.1618, 0.408], ["Nb", 0.8477, 0.3301, 0.6663], ["O", 0.2191, 0.2069, 0.0263], ["O", 0.3924, 0.2423, 0.8493], ["O", 0.8519, 0.4029, 0.2509], ["O", 0.597, 0.0446, 0.2431], ["Sc", 0.8519, 0.603, 0.5737]]}, "structure_after_r2scan": {"lattice_angstrom": [[11.684, -0.297, 0.487], [-0.297, 11.057, -0.04], [0.487, -0.04, 11.34]], "sites_fractional": [["O", 0.8084, 0.7244, 0.0096], ["Nb", 0.4886, 0.2973, 0.1801], ["Nb", 0.9782, 0.7055, 0.354], ["Nb", 0.764, 0.6679, 0.1624], ["O", 0.0832, 0.1348, 0.242], ["O", 0.0503, 0.6542, 0.1936], ["O", 0.9318, 0.9136, 0.8446], ["Nb", 0.3465, 0.6524, 0.8225], ["Nb", 0.4141, 0.0495, 0.6435], ["O", 0.0992, 0.8011, 0.3915], ["O", 0.4144, 0.6254, 0.6747], ["O", 0.8828, 0.155, 0.734], ["Nb", 0.2853, 0.3558, 0.9461], ["Sc", 0.0527, 0.7701, 0.7908], ["O", 0.2124, 0.4893, 0.0822], ["O", 0.2712, 0.0386, 0.3965], ["O", 0.821, 0.9375, 0.6398], ["O", 0.0939, 0.8804, 0.6623], ["Sc", 0.0717, 0.4918, 0.7636], ["O", 0.5614, 0.2328, 0.0335], ["Sc", 0.1841, 0.9163, 0.5053], ["Nb", 0.716, 0.855, 0.537], ["O", 0.9675, 0.6318, 0.7186], ["O", 0.6677, 0.0868, 0.8847], ["O", 0.204, 0.3737, 0.8064], ["O", 0.8298, 0.5841, 0.2981], ["O", 0.2299, 0.3129, 0.4801], ["O", 0.4161, 0.4131, 0.2947], ["O", 0.0022, 0.3725, 0.6078], ["Nb", 0.9504, 0.2324, 0.2524], ["O", 0.7738, 0.9616, 0.0737], ["O", 0.0701, 0.0591, 0.5223], ["Sc", 0.9757, 0.0103, 0.6712], ["O", 0.6442, 0.824, 0.3869], ["O", 0.8085, 0.2527, 0.0083], ["O", 0.8361, 0.1167, 0.2226], ["O", 0.7773, 0.4577, 0.6547], ["Nb", 0.7384, 0.9423, 0.2666], ["O", 0.179, 0.6499, 0.8086], ["O", 0.4083, 0.1661, 0.2345], ["O", 0.6459, 0.4355, 0.4639], ["O", 0.3414, 0.9175, 0.5811], ["Sc", 0.2993, 0.349, 0.6385], ["O", 0.909, 0.3885, 0.8283], ["O", 0.3752, 0.5127, 0.8985], ["O", 0.8702, 0.7587, 0.4743], ["Nb", 0.1561, 0.0578, 0.0724], ["O", 0.2603, 0.9738, 0.1369], ["O", 0.4699, 0.0166, 0.0154], ["Nb", 0.7196, 0.442, 0.3157], ["O", 0.862, 0.802, 0.2281], ["O", 0.8021, 0.4982, 0.0859], ["Sc", 0.7154, 0.0752, 0.7065], ["O", 0.7919, 0.9781, 0.413], ["O", 0.2535, 0.7275, 0.0133], ["O", 0.6873, 0.6891, 0.597], ["O", 0.4076, 0.6463, 0.1912], ["O", 0.4973, 0.1246, 0.492], ["O", 0.2048, 0.517, 0.3346], ["Nb", 0.1203, 0.4383, 0.4664], ["O", 0.4283, 0.8537, 0.3219], ["O", 0.6463, 0.7875, 0.1798], ["O", 0.1961, 0.9867, 0.9276], ["O", 0.4073, 0.0116, 0.8113], ["O", 0.3911, 0.3867, 0.0855], ["Nb", 0.8956, 0.3944, 0.0026], ["Sc", 0.5442, 0.5632, 0.5743], ["Sc", 0.5822, 0.2691, 0.5627], ["Sc", 0.6979, 0.1234, 0.0696], ["O", 0.4663, 0.3912, 0.613], ["Nb", 0.5162, 0.7258, 0.2987], ["O", 0.0399, 0.3065, 0.3843], ["O", 0.3091, 0.1658, 0.6542], ["Nb", 0.508, 0.1266, 0.896], ["O", 0.9873, 0.3284, 0.1202], ["Nb", 0.3212, 0.5045, 0.2069], ["O", 0.9935, 0.5678, 0.4562], ["Nb", 0.1183, 0.6368, 0.0419], ["O", 0.6048, 0.946, 0.6162], ["O", 0.7443, 0.2266, 0.5959], ["Nb", 0.902, 0.8787, 0.0022], ["O", 0.0367, 0.5086, 0.9535], ["O", 0.1854, 0.4971, 0.6045], ["O", 0.4302, 0.7832, 0.8692], ["O", 0.491, 0.6342, 0.4315], ["O", 0.553, 0.1627, 0.7146], ["O", 0.0039, 0.9807, 0.0813], ["Sc", 0.3394, 0.9029, 0.972], ["O", 0.631, 0.5665, 0.2308], ["O", 0.0288, 0.7592, 0.9761], ["O", 0.6378, 0.312, 0.2364], ["Sc", 0.4374, 0.0339, 0.3468], ["Sc", 0.1567, 0.1619, 0.4024], ["Nb", 0.8616, 0.3203, 0.6781], ["O", 0.1988, 0.2281, 0.0282], ["O", 0.3987, 0.2601, 0.8837], ["O", 0.8377, 0.34, 0.332], ["O", 0.6149, 0.0348, 0.2425], ["Sc", 0.8565, 0.6132, 0.5962]]}, "notes_on_the_results": {"why_null": "Values of dielectric_dependent_pbe0_with_vibrations that aren't known to be sound are left out."}, "run_times": ["r²SCAN and HSE06 on the channel's crystal in our DFT code (4 atoms): 11 s on 16 vCPUs (Intel Xeon).", "melt and quench of the insulator on the channel with PET-MAD, 10 runs (282 atoms): 1,311 to 2,755 s each on 16 vCPUs (AMD EPYC).", "r²SCAN relaxation of the stack in our DFT code, 10 runs (372 atoms): 383 to 1,367 s each on 16 vCPUs (AMD EPYC, Intel Xeon).", "melt, quench and vibrations of the glass with PET-MAD, on its energy's gradient, 6 runs (99 atoms): 1,687 to 1,873 s each on 4 vCPUs (Intel Xeon).", "r²SCAN relaxation of the glass in our DFT code, 6 runs (99 atoms): 183 to 858 s each on 16 vCPUs (AMD EPYC, Intel Xeon).", "levels of the glass in our DFT code, once with HSE06 and twice with dielectric-dependent PBE0, 6 runs (99 atoms): 219 to 718 s each on 16 vCPUs (AMD EPYC, Intel Xeon)."]}